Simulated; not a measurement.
{"formula": "Rb2NaAlF6", "space_group": "Fm-3m", "property": "Seebeck coefficient against doping and temperature", "of": {"carriers": "holes"}, "method": {"name": "Boltzmann equation at a constant relaxation time, on r²SCAN's bands with spin–orbit coupling", "program": "The DFT code and BoltzTraP2 26.3.1", "known_error": "In our only tests with gaps over 1 eV in r²SCAN, on three oxides and TiCoSb, whose gaps reach 2.2 eV, it fell short of all 14 measured coefficients, typically by a third."}, "notes": ["BoltzTraP2 interpolated the bands from 37 k-points that symmetry leaves distinct, and misses further points near the edges by about 1 meV.", "Each mass is that of one parabolic band with as many holes and the same conductivity or Seebeck coefficient.", "While one sign of carrier conducts, the coefficient depends on how the relaxation time changes with energy, and not on its length. The second set of values has scattering in proportion to the density of states, which in doped crystals missed measurements by more, nearly always falling short, and sometimes had the wrong sign.", "Doping only moves the Fermi level in the static crystal's bands, which is crude at 10²¹ per cm³. Phonon drag and polarons are left out, and whether the crystal can be so doped or so heated isn't calculated.", "The remaining notes are on the crystal's structure and ground state.", "The gap of a halide in r²SCAN is typically 25 to 35% too narrow, by our tests."], "caution": "Some of these results are doubtful; see the notes after them.", "structure": {"cell": {"a": 8.271}, "sites": [["Rb", "8c", 0.25, 0.25, 0.25], ["Na", "4a", 0, 0, 0], ["Al", "4b", 0.5, 0.5, 0.5], ["F", "24e", 0.2794, 0, 0]], "relaxed_in": "r²SCAN", "starting_structure": "a calculated one from the Materials Project"}, "values": {"net_doping_per_cm3": [1e+18, 1e+19, 1e+20, 1e+21], "seebeck_coefficient_microvolt_per_K": {"300 K": [838, 640, 441, 243], "600 K": [886, 687, 489, 290], "900 K": [908, 710, 512, 312]}, "seebeck_coefficient_with_scattering_by_density_of_states_microvolt_per_K": {"300 K": [795, 597, 399, 209], "600 K": [868, 670, 471, 274], "900 K": [903, 705, 507, 309]}, "conductivity_over_relaxation_time_1e18_per_ohm_m_s": {"300 K": [0.0038, 0.038, 0.38, 3.7], "600 K": [0.0026, 0.026, 0.26, 2.5], "900 K": [0.002, 0.019, 0.19, 1.9]}, "fermi_level_below_the_valence_band_top_eV": {"300 K": [-0.19, -0.13, -0.07, -0.01], "600 K": [-0.44, -0.32, -0.2, -0.08], "900 K": [-0.7, -0.52, -0.34, -0.16]}, "conductivity_mass_in_electron_masses": {"300 K": [7.4, 7.4, 7.4, 7.6], "600 K": [11, 11, 11, 11], "900 K": [14, 14, 14, 15]}, "seebeck_mass_in_electron_masses": {"300 K": [14, 14, 14, 14], "600 K": [10, 10, 10, 10], "900 K": [8.3, 8.3, 8.3, 8.1]}, "highest_power_factor_over_relaxation_time_1e10_W_per_m_K2_s": {"300 K": 22, "600 K": 21, "900 K": 19}, "doping_at_that_power_factor_per_cm3": {"300 K": 1e+21, "600 K": 1e+21, "900 K": 1e+21}, "seebeck_coefficient_at_that_power_factor_microvolt_per_K": {"300 K": 243, "600 K": 290, "900 K": 312}, "gap_of_these_bands_eV": 8.14}, "ground_state": {"method": "r²SCAN", "program": "dft", "energy_above_hull_meV_per_atom": 0, "magnetic_order": "none"}, "notes_on_the_results": {"notes": ["The holes are so heavy that they may hop rather than move in bands, which the calculation assumes.", "The bands have a gap of 8.14 eV, against a gap of 8.15 eV without spin–orbit coupling.", "Within 0.3 eV of their top, the valence bands have maxima at Γ (one valley, shared by 2 bands) and at Γ (one valley, 0.03 eV lower).", "The highest power factor is sought among the dopings of 10¹⁷ to 10²¹ per cm³ that give the coefficient the carriers' own sign, and leave the Fermi level within 0.5 eV of the gap. At 300, 600 and 900 K it is still rising at one of those limits."]}, "run_times": {"this_property": ["r²SCAN+SOC single point with band energies, 2 runs (10 atoms, 4×4×4 k-mesh): 8 s (bands at 7 k-points) and 10 s (bands at 20 k-points) on 4 vCPUs (AMD EPYC).", "r²SCAN+SOC single point with band energies (10 atoms, 4×4×4 k-mesh, bands at 38 k-points): 7 s on 16 vCPUs (AMD EPYC).", "BoltzTraP2, band interpolation and Boltzmann transport (10 atoms, 10 bands, 37 irreducible k-points): 9 s on 4 vCPUs (AMD EPYC).", "BoltzTraP2, band interpolation and search for valleys (10 atoms, 10 bands, 37 irreducible k-points): 4 s on 4 vCPUs (AMD EPYC).", "Together these used 3.9 vCPU-minutes."]}}